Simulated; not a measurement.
{"formula": "LiTlScCl5", "space_group": "C2/c", "property": "electric field gradients and quadrupole couplings", "method": {"name": "r²SCAN+rVV10", "program": "dft", "known_error": "In our tests on 74 crystals, 83 quadrupole couplings of various elements lay typically 10% from the measured ones, and within 25% four times in five, though small ones can be far off."}, "notes": ["The gradients are for atoms at rest. Vzz is the tensor's principal value of largest size. A coupling is the size of eQVzz/h, for the isotope's tabulated quadrupole moment Q (Stone, IAEA, INDC(NDS)-0833, 2021). A site's number counts its element's sites in the structure's order.", "Spin–orbit coupling is left out, which can move the gradients at and beside Tl. In our tests it moved some heavy elements' by next to nothing, and Bi's in Bi₂Se₃ by over half.", "We haven't compared a gradient at Tl with measurement, so the known error doesn't cover it.", "The remaining notes are on the crystal's structure and ground state.", "The gap of a halide in r²SCAN+rVV10 is typically 25 to 35% too narrow, by our tests."], "structure": {"cell": {"a": 8.262, "b": 11.494, "c": 9.342, "beta": 109.88}, "sites": [["Li", "4e", 0, 0.3146, 0.25], ["Tl", "4e", 0, 0.6486, 0.25], ["Sc", "4a", 0, 0, 0], ["Cl", "4e", 0, 0.9253, 0.25], ["Cl", "8f", 0.1058, 0.1955, 0.1], ["Cl", "8f", 0.1983, 0.4319, 0.444]], "relaxed_in": "r²SCAN+rVV10", "starting_structure": "a calculated one from the Alexandria database"}, "values": {"sites": {"Li": {"Vzz_1e21_V_per_m2": 0.041, "asymmetry": 0.7, "isotope": "7Li", "quadrupole_coupling_size_MHz": 0.04, "highest_NQR_line_MHz": 0.022}, "Tl": {"Vzz_1e21_V_per_m2": 12.2, "asymmetry": 0.49}, "Sc": {"Vzz_1e21_V_per_m2": 1.47, "asymmetry": 0.34, "isotope": "45Sc", "quadrupole_coupling_size_MHz": 7.8, "highest_NQR_line_MHz": 1.65}, "Cl1": {"Vzz_1e21_V_per_m2": 7.37, "asymmetry": 0.62, "Vzz_axis": "along c", "isotope": "35Cl", "quadrupole_coupling_size_MHz": 14.6, "highest_NQR_line_MHz": 7.74}, "Cl2": {"Vzz_1e21_V_per_m2": 4.98, "asymmetry": 0.18, "Vzz_axis": "towards a neighbouring Sc", "isotope": "35Cl", "quadrupole_coupling_size_MHz": 9.84, "highest_NQR_line_MHz": 4.94}, "Cl3": {"Vzz_1e21_V_per_m2": 5.3, "asymmetry": 0.16, "Vzz_axis": "towards a neighbouring Sc", "isotope": "35Cl", "quadrupole_coupling_size_MHz": 10.5, "highest_NQR_line_MHz": 5.26}}}, "ground_state": {"method": "r²SCAN+rVV10", "program": "dft", "energy_above_hull_meV_per_atom": 35, "magnetic_order": "none"}, "notes_on_the_results": {"notes": ["By Löwdin's projections, Cl1's p orbital along the axis of Vzz holds 1.74 electrons, and the two across it 1.86 each on average; Cl2's p orbital along the axis of Vzz holds 1.80 electrons, and the two across it 1.87 each on average; Cl3's p orbital along the axis of Vzz holds 1.80 electrons, and the two across it 1.88 each on average. These counts move charge from anions to cations, so they compare only between sites with like neighbours, and to about 0.03 electron. In our tests an imbalance of under 0.2 electron followed the gradient poorly."]}, "run_times": {"this_property": ["r²SCAN+rVV10 single point with electric field gradients (16 atoms, 100 k-points): 14 s on 16 vCPUs (Intel Xeon).", "r²SCAN+rVV10 single point (16 atoms, 100 k-points): 20 s on 16 vCPUs (Intel Xeon).", "Together these used 9.1 vCPU-minutes."]}}